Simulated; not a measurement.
{"formula": "RbLaW2O8", "space_group": "C2/m", "property": "point defect", "of": {"defect": "Ba on Rb's site"}, "method": {"name": "HSE06 supercell at one k-point, with the atoms held where r²SCAN left them after a search in PBEsol, and corrected for its size", "program": "VASP 6.6.1, with our DFT code for the band gap and the permittivities, and pydefect 0.10.1 for the correction"}, "notes": ["Charges from +1 to −1 were calculated, in a supercell of 96 atoms whose images lie 10.9 Å apart. There, at one mean-value k-point, away from Γ, VASP relaxed ten defect structures with PBEsol, and then, with r²SCAN, the best at each charge that the defect held. A relaxation stops, often at its first step in the second functional, once it is predicted to gain under 4 meV more in the first or 8 meV in the second, and that gain is counted. One that runs out of steps may have up to 50 meV left. The size correction (after Kumagai and Oba) uses a static permittivity of 12.3 to 14.2 by axis.", "Only the nearest neighbours are listed, so longer bonds may be left out.", "In such a compound of W, HSE06's gap may be too wide as well as too narrow, and the levels' depths err with it.", "The remaining notes are on the crystal's structure and ground state.", "In a wide-gap oxide of Ti, V, Nb, Ta, Mo or W, the gap in r²SCAN is typically 0 to 15% below the measured edge of absorption, by our tests."], "caution": "Some of these results are doubtful; see the notes after them.", "values": {"host_band_gap_eV": 5.2, "stable_charges": [1, 0], "further_charges_may_be_stable": true, "transition_levels": [{"charges": "+1/0", "above_valence_band_eV": 4.44, "below_conduction_band_eV": 0.76}]}, "structure": {"cell": {"a": 10.39, "b": 10.941, "c": 7.682, "beta": 126.03}, "sites": [["Rb", "4i", 0.1853, 0, 0.5322], ["La", "4g", 0, 0.1973, 0], ["W", "4h", 0, 0.3369, 0.5], ["W", "4i", 0.3024, 0, 0.0672], ["O", "4i", 0.0836, 0, 0.9084], ["O", "4i", 0.4859, 0, 0.6547], ["O", "8j", 0.0438, 0.2389, 0.3571], ["O", "8j", 0.1667, 0.3745, 0.0519], ["O", "8j", 0.2154, 0.3743, 0.7307]], "relaxed_in": "r²SCAN", "starting_structure": "a measured one from the Crystallography Open Database"}, "ground_state": {"method": "r²SCAN", "program": "our DFT code", "energy_above_hull_meV_per_atom": 0, "magnetic_order": "none"}, "notes_on_the_results": {"notes": ["VASP then ran HSE06 on two of the defect's structures and on the perfect cell, with the atoms held. Those are the states that were stable in r²SCAN or might become so, and the hybrid hasn't tested any other charge. The valence-band top is the perfect cell's highest level, moved by r²SCAN's step from its k-point to the true top, and the gap of 5.2 eV is HSE06's by our DFT code. These values leave out spin–orbit coupling, which narrows the ground state's gap by 0.08 eV.", "As the Fermi level rises through the gap, the defect's charge goes from +1 to 0. (+1/0) lies 4.44 eV above the valence-band top and 0.76 eV below the conduction-band bottom. No negative state was found to be stable in the gap (but no starting structure put a second electron into the first one's distortion).", "Counting from the valence-band top, the study from r²SCAN's energies, in the same gap, has (+1/0) at 4.16 eV. That study's energy at a charge of 0 isn't plain r²SCAN's, whose self-interaction tends to spread a carrier. The trapped electron's energy is taken from its orbital, as calculated in the same structure without that carrier.", "At a charge of +1, it has 8 O at 2.56 to 2.91 Å, where Rb had 8 O at 2.68 to 3.08 Å. At a charge of 0, with one unpaired electron and 77% of the atoms' spin on one W, it has 8 O at 2.55 to 2.94 Å, where Rb had 8 O at 2.68 to 3.08 Å.", "With self-interaction taken out, the study in r²SCAN traps an electron 1.04 eV from the conduction-band bottom, at a charge of 0. Methods can differ by half an eV or more on such a carrier, even on one structure.", "At a charge of −1 the extra electrons spread widely from each of the search's usual starting structures that settled in PBEsol, whose conduction band lies too low. So four distorted starting structures were relaxed again at a k-point where that band lies 0.06 eV higher. None gave a settled structure with those electrons localised in the gap. A DX centre isn't ruled out.", "Another form of this crystal is 2 meV per atom lower, so this one may be unstable to a distortion that this supercell can't hold."], "on_the_method": {"known_error": "Twenty donors' levels were 0.13 eV from measured ones on average, but the eight deeper than 0.1 eV were 0.3 off and the worst 1.2."}}, "run_times": {"this_property": ["Our DFT code, r²SCAN single point (24 atoms, 3×3×3 k-mesh): 12 s on 4 vCPUs (Intel Xeon 6975P-C).", "Our DFT code, HSE06 single point with band energies (24 atoms, 16 k-points, bands at 4 k-points): 57 s on 16 vCPUs (AMD EPYC).", "Our DFT code, r²SCAN single point with band energies (24 atoms, 60 k-points, bands at 4 k-points): 9 s on 16 vCPUs (Intel Xeon).", "Our DFT code, r²SCAN DFPT Γ-point phonons, permittivity and Born charges with their ground state (24 atoms, 3×3×3 k-mesh, further k-points of its own for the field's response): 6 s on one H100 GPU.", "pydefect, finite-size charge corrections, 18 runs: 2 to 6 s each on 4 vCPUs, summing to 49 s.", "Its runs, timed or not, include those on the perfect crystal, and the semilocal search for the defect's structures."]}}